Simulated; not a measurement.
{"defect": "a vacancy of O", "passivant": "H and F", "place": "0.7 Å into the orthorhombic Hf₀.₅Zr₀.₅O₂ from interface 1, orthorhombic Hf₀.₅Zr₀.₅O₂(100) under amorphous SiO₂", "stack": "orthorhombic Hf₀.₅Zr₀.₅O₂(100) on amorphous SiO₂", "series": ["the passivants of one O vacancy (at O137, a vacancy of O) in a stack of orthorhombic Hf₀.₅Zr₀.₅O₂(100) on amorphous SiO₂, by the passivant"], "model": "The clean cell has 261 atoms and is 11.3 × 11.3 Å in the plane. It repeats 13 Å of orthorhombic Hf₀.₅Zr₀.₅O₂ and 13 Å of amorphous SiO₂, with no vacuum. The periodic stack has 13 Å of orthorhombic Hf₀.₅Zr₀.₅O₂(100), at its own lattice, and 13 Å of amorphous SiO₂, with two abrupt interfaces and no hydrogen. The crystal's longest axis is normal to the interfaces, so it is polarised along them, and not across them. The glass was melted and quenched between the crystal's faces, with springs to keep the crystal whole, on the learned potential NEP89, and then annealed on the learned potential PET-MAD, while a restraint kept the layers from polarising along the normal. This one was chosen from 8 that r²SCAN relaxed, by their energies, gaps, built-in fields and odd coordinations. It was made with Hf, of which Zr then replaced half, in an ordered pattern. r²SCAN aged it by keeping whichever of 252 local disturbances lowered it, and relaxed its atoms and its period. It is one model of many possible local structures.", "method": "Plane-wave PAW DFT in our DFT code, with waves that fade out about a cutoff of 510 eV and end at 561, the one k-point (¼, ¼, ¼) and 0.01 eV of Gaussian smearing. The meta-GGA r²SCAN and the screened hybrid HSE06 each relaxed all the atoms, at a fixed lattice. The learned potential PET-MAD, which knows no charge, relaxed 34 starts of the bare defect and 56 with the passivant, and proposed their forms. Rough neutral single points, and then the relaxed states' orbitals, suggested which charges could be stable with the Fermi level between about -0.6 and 6.9 eV on HSE06's scale below. No charge past ±4 was tried, nor past ±2 in a cell that differs from the clean one only by an O atom or an added H. r²SCAN relaxed the likeliest forms, and any that were built by rule, with the charge +2, +1 or 0 when bare and +2, +1, 0, −1 or −2 with the passivant. In each charge that the bare defect or the passivated one held, it also relaxed any new form among the lowest two that another learned potential found from those forms and 32 or more distortions. For the bare and the passivated defect that search had two rounds, whose starts and forms are counted together, repeats included. The second had more and other distortions, and handed up to twice as many forms to r²SCAN. HSE06 relaxed the lowest of them, and further starts. Each charge's lowest state was then solved again with a free spin and a search for lower electronic states. A charge counts only if it stays at the defect, and its periodic images are removed by this study's own solution of Komsa and Pasquarello's model for layered dielectrics. The single points are only of the charges that HSE06 holds. So small a cell can't show a shallow level. A layer's band edges are calculated apart, in the same functional on a k-mesh, and lined up by the potential at its inner atoms. They are the bulk material's, and lack a thin layer's confinement, though a monolayer's are those of the lone sheet. A crystal's have r²SCAN's shift from spin–orbit coupling, which nothing else has, and a glass's lie in the tails of its bands. No energy has vibrations or temperature.", "known_errors": "Against 10 measured activation energies of H₂'s reaction with dangling bonds and of the H's loss, with zero-point terms, HSE06 was 0.35 eV off on average (16% of their size). That missed our marks, but beat predicting no change between like cases. The others' mean misses were: HISS 0.36 eV (17%), r²SCAN 0.39 eV (18%). At the Si and Ge of a channel, its barriers counted from H₂ in the gas were on average 0.33 eV too low (21%), and its energies to free an H atom 0.48 eV too high (18%). Some of the measured barriers count from H₂ dissolved in the oxide, which could move that first error by 0.1 eV (6%) either way. Those are all in Si, SiGe, SiC or SiO₂, and no other material's, passivant's or step's energy was checked. r²SCAN's anharmonic X–H stretches were on average 2.6% from 12 measured ones, some of them on free surfaces. That failed our check, as it did no better between like cases than predicting no change. Against 10 measured levels of dangling bonds at Si and SiC under SiO₂, HSE06 was 0.58 eV off on average (28% of the gap). That failed our check, as it did no better between like cases than predicting no change. On Si its +1/0 levels were on average 0.31 eV too low (28%), and its 0/−1 levels 0.13 eV too high (12%). On SiC those of a C adatom over a second-layer C, which may not be the measured centre, were 2.01 eV too high (62%). Against 46 measured levels of main-group defects in bulk crystals, placed in the middle of such stacks' channels, HSE06 gave a value for 43, and was 0.13 eV off on average (7% of the gap). That missed our marks, but beat predicting no change between like cases. Against 24 measured levels of transition metals placed likewise, HSE06 was 0.18 eV off on average (13% of the gap). That passed our check. Against 9 measured levels in insulators, which are less surely assigned, HSE06 gave a value for 7, and was 0.54 eV off on average (8% of the insulator's calculated gap), mostly too low. That missed our marks, but beat predicting no change between like cases. Against 36 measured valence offsets at insulators, HSE06 was 0.73 eV off on average (36% of their size), mostly too low. That missed our marks, but beat predicting no change between like cases. HSE06's isotropic hyperfine couplings were a median of 22% from 9 measured ones. That missed our marks, but beat predicting no change between like cases. A 4×4 k-mesh moved r²SCAN's formation energies of seven defects by up to 0.03 eV (about 1%) in a stack on Si that is 12 Å wide, and a Si vacancy's by 0.18 eV (about 5%) in one of 11 Å. The search for forms had one round unless the method says two, and it can miss a lower one, above all in a glass. After one round, a harder search put some charge over 0.1 eV lower in r²SCAN in 18 of 70 random defects, by 0.55 eV on average (19% of those formation energies) and up to 1.3. After two, a third round did so in 8 of 50 others, by 0.47 eV on average (23% of those formation energies) and up to 1.0. A state with fewer than two unpaired electrons had our DFT code's light search for lower electronic states, and its standard one lowered none of 180 such states. In 139 defects, VASP's r²SCAN levels on the same structures differed by 0.02 eV on average (0.8% of the first layer's HSE06 gap). In 73 cases drawn at random, a wider search from another seed found a passivated form over 0.1 eV lower in r²SCAN for 21, by up to 3.44 eV (74% of its binding energy). In 69 cases, VASP's r²SCAN binding energy on the same structures differed by 0.03 eV on average (0.5%).", "notes": ["With the passivant: In charge 0 it lies 1.8 Å into the orthorhombic Hf₀.₅Zr₀.₅O₂ from interface 1, orthorhombic Hf₀.₅Zr₀.₅O₂(100) under amorphous SiO₂."], "conventions": "Edges, levels and orbitals count from each functional's own valence edge of orthorhombic Hf₀.₅Zr₀.₅O₂, where that layer comes nearest to the bare defect. A built-in field makes that edge vary with depth, which moves any energy that changes the charge. A binding energy is what it takes to remove the passivant, and a reaction energy is negative where passivation gives energy off. An energy at an edge or at mid-gap has the Fermi level there in orthorhombic Hf₀.₅Zr₀.₅O₂, and each defect in its lowest held charge. Atoms keep their numbers in the clean stack, added ones follow those, and z runs across the layers. Each near atom is at its periodic image nearest the defect, so a bond may cross the cell's edge. An IAO charge is an atom's charge in our DFT code's intrinsic atomic orbitals.", "band_edges_eV": {"HSE06": {"orthorhombic Hf₀.₅Zr₀.₅O₂": {"valence": 0.0, "conduction": 5.57}, "amorphous SiO₂": {"valence": -0.57, "conduction": 6.9}}, "HISS": {"orthorhombic Hf₀.₅Zr₀.₅O₂": {"valence": 0.0, "conduction": 6.44}, "amorphous SiO₂": {"valence": -0.62, "conduction": 7.92}}, "TASK": {"orthorhombic Hf₀.₅Zr₀.₅O₂": {"valence": 0.0, "conduction": 5.2}, "amorphous SiO₂": {"valence": -0.57, "conduction": 7.93}}, "r²SCAN": {"orthorhombic Hf₀.₅Zr₀.₅O₂": {"valence": 0.0, "conduction": 4.45}, "amorphous SiO₂": {"valence": -0.48, "conduction": 5.88}}, "G₀W₀ from HSE06, in the bulk crystal, on HSE06's scale, with no like correction to the defect's levels": {"known_error": "G₀W₀'s edges aren't shown to be better than the hybrids'. It has no vertex terms or vibrations, its gap of Si is 1.41 eV, or 26% over the 1.12 measured at room temperature, and a start from r²SCAN made seven crystals' gaps 6 to 15% narrower.", "orthorhombic Hf₀.₅Zr₀.₅O₂": {"valence": -0.77, "conduction": 5.62}}}, "binding_energy_eV": {"against a free H atom and a free F atom": {"with both in charge +2": {"HSE06": 8.09, "HISS": 8.37, "r²SCAN": 8.44}, "with both in charge +1": {"HSE06": 7.18, "HISS": 7.42, "r²SCAN": 7.49}, "with both in charge 0": {"HSE06": 8.89, "HISS": 9.1, "r²SCAN": 9.25}, "at the valence edge": {"HSE06": 8.09, "HISS": 8.37, "r²SCAN": 8.44}, "at mid-gap": {"HSE06": 8.09, "HISS": 8.37, "r²SCAN": 8.44}, "at the conduction edge": {"HSE06": 9.63, "HISS": 10.09, "r²SCAN": 9.4}}}, "reaction_energy_at_mid-gap_eV": {"exchanging atoms with H₂ molecules and F₂ molecules": {"HSE06": -5.05, "HISS": -5.46, "r²SCAN": -5.25}, "from HF": {"HSE06": -2.14, "HISS": -2.42, "r²SCAN": -2.43}}, "effect on the gap of orthorhombic Hf₀.₅Zr₀.₅O₂": {"bare, it has a deep level in the gap; with the passivant, it has a deep level in the gap": ["HSE06", "HISS", "TASK", "r²SCAN"]}, "lowest_held_charges_as_the_Fermi_level_rises_through_that_gap": {"bare": {"HSE06": ["+2", "+1", "0"], "HISS": ["+2", "+1", "0"], "TASK": ["+2", "+1", "0"], "r²SCAN": ["+2", "+1", "0"]}, "passivated": {"HSE06": ["+2", "0", "−2"], "HISS": ["+2", "0", "−1", "−2"], "TASK": ["+2", "0", "−2"], "r²SCAN": ["+2", "0", "−2"]}}, "charge_transition_levels_eV": {"bare": {"+2/+1": {"HSE06": 4.43, "HISS": 5.05, "TASK": 3.89, "r²SCAN": 3.58}, "+1/0": {"HSE06": 4.88, "HISS": 5.59, "TASK": 4.46, "r²SCAN": 4.11}}, "passivated": {"+2/+1, which are never the lowest together in HSE06": {"HSE06": 5.34, "HISS": 6.0, "TASK": 5.1, "r²SCAN": 4.52}, "+2/0": {"HSE06": 4.25, "HISS": 4.95, "TASK": 3.7, "r²SCAN": 3.43}, "+1/0, which are never the lowest together in HSE06": {"HSE06": 3.16, "HISS": 3.9, "TASK": 2.3, "r²SCAN": 2.35}, "0/−1, which are never the lowest together in HSE06": {"HSE06": 5.25, "HISS": 5.9, "TASK": 5.1, "r²SCAN": 4.42}, "0/−2": {"HSE06": 5.2, "HISS": 5.95, "TASK": 4.87, "r²SCAN": 4.38}, "−1/−2, which are never the lowest together in HSE06": {"HSE06": 5.15, "HISS": 6.0, "TASK": 4.64, "r²SCAN": 4.33}}}, "agreement_of_the_functionals": {"spread_of_the_binding_energy_at_mid-gap": "0.35 eV, or 4% of HSE06's binding energy", "all_give_the_reaction_with_the_elements_one_sign": true}, "bare_at_mid-gap_in_HSE06": [{"charge": "+2", "net_spin_moment_mu_B": 0, "atoms": [{"atom": "Zr45", "bonds_angstrom": {"O100": 2.037, "O117": 2.05, "O101": 2.075, "O127": 2.091, "O134": 2.133, "O225": 2.175}, "iao_charge": 1.62, "iao_charge_in_the_clean_stack": 1.57}, {"atom": "Hf49", "bonds_angstrom": {"O229": 1.975, "O132": 2.061, "O126": 2.062, "O115": 2.108, "O106": 2.314, "O250": 2.392, "O205": 2.593}, "iao_charge": 1.62, "iao_charge_in_the_clean_stack": 1.63}], "distances_across_the_defect_angstrom": {"Zr45–Hf49": 3.9}, "new_bonds_angstrom": {"Hf49–O106": 2.31, "Hf49–O250": 2.39}, "largest_move_of_a_host_atom_angstrom": {"within 5 Å": 0.93, "beyond": 0.3}, "localised_orbitals": [{"eV": 5.26, "spin": "both", "filling": 0.0, "share_on_the_near_atoms": 0.4, "largest_shares": {"Zr45": 0.26, "Zr44": 0.09, "Zr34": 0.05, "Zr33": 0.05}}, {"eV": 5.28, "spin": "both", "filling": 0.0, "share_on_the_near_atoms": 0.62, "largest_shares": {"Zr45": 0.41}}], "included_correction_for_periodic_images_eV": 0.14}], "passivated_in_HSE06": [{"charge": "+2", "net_spin_moment_mu_B": 0, "atoms": [{"atom": "H262", "bonds_angstrom": {"O229": 0.966}, "iao_charge": 0.42}, {"atom": "F263", "bonds_angstrom": {"Zr45": 2.095, "Hf49": 2.149}, "bond_angles_degrees": [124.7], "iao_charge": -0.49}, {"atom": "Zr45", "bonds_angstrom": {"O100": 2.053, "O117": 2.074, "F263": 2.095, "O127": 2.122, "O101": 2.152, "O134": 2.152, "O225": 2.233}, "iao_charge": 1.65, "iao_charge_in_the_clean_stack": 1.57}, {"atom": "Hf49", "bonds_angstrom": {"O126": 2.049, "O132": 2.077, "O115": 2.094, "F263": 2.149, "O106": 2.224, "O205": 2.363, "O229": 2.434, "O250": 2.653}, "iao_charge": 1.69, "iao_charge_in_the_clean_stack": 1.63}], "distances_across_the_defect_angstrom": {"Zr45–Hf49": 3.76}, "new_bonds_angstrom": {"Zr45–F263": 2.1, "Hf49–O106": 2.22, "Hf49–F263": 2.15, "O229–H262": 0.97}, "largest_move_of_a_host_atom_angstrom": {"within 5 Å": 0.45, "beyond": 0.1}, "included_correction_for_periodic_images_eV": 0.22, "near_atoms_angstrom": {"F263": [-0.3, -0.21, 1.12], "O100": [-0.98, 0.15, -1.47], "O115": [1.65, -0.43, -0.64], "Hf49": [1.43, 1.04, 0.84], "Zr45": [-2.16, 0.09, 0.21], "O126": [0.03, 2.22, -0.09], "Zr34": [0.26, -1.22, -2.34], "O127": [-2.12, -2.0, -0.17], "O205": [2.4, -0.82, 1.93], "Hf40": [-1.0, 2.21, -2.07], "O196": [0.76, -2.76, 1.6], "O229": [0.42, 1.28, 3.04], "O106": [2.78, 1.82, -0.75], "O117": [-2.82, 1.76, -0.83], "O225": [-2.53, 1.67, 1.74], "O82": [0.86, 2.2, -2.79], "H262": [0.15, 2.2, 3.16], "O73": [2.04, -0.65, -3.3], "Hf38": [3.48, 0.07, -1.9], "O132": [3.03, 1.75, 1.96], "O101": [-3.9, -0.46, -0.93], "O134": [-3.64, -0.44, 1.67], "O55": [-0.31, -0.05, -4.02], "O244": [-1.92, 0.03, 3.58], "Si176": [-0.41, 0.23, 4.06], "O250": [1.27, 3.51, 1.79], "Hf29": [1.43, 1.04, -4.56], "O61": [3.2, 1.61, -3.44]}}, {"charge": "+1", "net_spin_moment_mu_B": 1, "atoms": [{"atom": "H262", "bonds_angstrom": {"O250": 1.013}, "iao_charge": 0.4}, {"atom": "F263", "bonds_angstrom": {"Zr45": 2.081, "Hf49": 2.144}, "bond_angles_degrees": [124.5], "iao_charge": -0.49}, {"atom": "Zr45", "bonds_angstrom": {"O100": 2.059, "O117": 2.075, "F263": 2.081, "O127": 2.127, "O101": 2.128, "O134": 2.15, "O225": 2.226}, "iao_charge": 1.64, "iao_charge_in_the_clean_stack": 1.57}, {"atom": "Hf49", "bonds_angstrom": {"O126": 2.049, "O132": 2.094, "O229": 2.112, "O115": 2.113, "F263": 2.144, "O205": 2.283, "O106": 2.453}, "iao_charge": 1.65, "iao_charge_in_the_clean_stack": 1.63}, {"atom": "Zr44", "bonds_angstrom": {"O126": 2.103, "O103": 2.16, "O97": 2.19, "O233": 2.229, "O119": 2.236, "O250": 2.289, "O242": 2.465}, "iao_charge": 1.34, "iao_charge_in_the_clean_stack": 1.64}], "distances_across_the_defect_angstrom": {"Zr45–Hf49": 3.74}, "new_bonds_angstrom": {"Zr45–F263": 2.08, "Hf49–O106": 2.45, "Hf49–F263": 2.14, "O250–H262": 1.01}, "largest_move_of_a_host_atom_angstrom": {"within 5 Å": 0.46, "beyond": 0.13}, "hirshfeld_spins": {"Zr44": 0.61}, "hyperfine_couplings_MHz": [{"atom": "Zr44", "isotope": "Zr-91", "isotropic": 54.9, "principal_values": [16.5, 49.8, 98.5]}, {"atom": "Hf48", "isotope": "Hf-177", "isotropic": 28.8, "principal_values": [26.6, 27.1, 32.7]}, {"atom": "H262", "isotope": "H-1", "isotropic": 13.4, "principal_values": [10.7, 11.4, 18.2]}, {"atom": "O145", "isotope": "O-17", "isotropic": -7.5, "principal_values": [-13.2, -4.7, -4.7]}], "localised_orbitals": [{"eV": 4.18, "spin": "up", "filling": 1.0, "share_on_the_near_atoms": 0.61, "largest_shares": {"Zr44": 0.53, "O97": 0.09}}], "included_correction_for_periodic_images_eV": 0.08}, {"charge": "0", "net_spin_moment_mu_B": 0, "atoms": [{"atom": "H262", "bonds_angstrom": {"Zr34": 1.979, "Hf40": 2.017, "Hf29": 2.401}, "bond_angles_degrees": [97.6, 102.6, 111.8], "iao_charge": -0.24}, {"atom": "F263", "bonds_angstrom": {"Zr45": 2.07, "Hf49": 2.173}, "bond_angles_degrees": [124.5], "iao_charge": -0.49}, {"atom": "Zr45", "bonds_angstrom": {"O100": 2.019, "F263": 2.07, "O117": 2.092, "O101": 2.128, "O134": 2.134, "O127": 2.159, "O225": 2.224}, "iao_charge": 1.62, "iao_charge_in_the_clean_stack": 1.57}, {"atom": "Hf49", "bonds_angstrom": {"O229": 1.983, "O132": 2.076, "O126": 2.083, "F263": 2.173, "O115": 2.214, "O205": 2.366, "O250": 2.475, "O106": 2.781}, "iao_charge": 1.66, "iao_charge_in_the_clean_stack": 1.63}], "distances_across_the_defect_angstrom": {"Zr45–Hf49": 3.75}, "new_bonds_angstrom": {"Zr24–O82": 2.44, "Hf29–H262": 2.4, "Zr34–H262": 1.98, "Hf40–H262": 2.02, "Zr45–F263": 2.07, "Hf49–O250": 2.47, "Hf49–F263": 2.17}, "largest_move_of_a_host_atom_angstrom": {"within 5 Å": 0.64, "beyond": 0.17}, "localised_orbitals": [{"eV": 0.79, "spin": "both", "filling": 1.0, "share_on_the_near_atoms": 0.85, "largest_shares": {"H262": 0.36, "O82": 0.14, "O55": 0.08, "O73": 0.06}}], "included_correction_for_periodic_images_eV": -0.01}, {"charge": "−1", "net_spin_moment_mu_B": 1, "atoms": [{"atom": "H262", "bonds_angstrom": {"Zr45": 1.916, "Hf50": 1.957, "Zr34": 2.146}, "bond_angles_degrees": [111.1, 115.3, 126.6], "iao_charge": -0.22}, {"atom": "F263", "bonds_angstrom": {"Hf49": 2.06, "Zr45": 2.115}, "bond_angles_degrees": [133.8], "iao_charge": -0.48}, {"atom": "Zr45", "bonds_angstrom": {"H262": 1.916, "O100": 2.067, "F263": 2.115, "O101": 2.125, "O134": 2.176, "O127": 2.218, "O117": 2.226}, "iao_charge": 1.28, "iao_charge_in_the_clean_stack": 1.57}, {"atom": "Hf49", "bonds_angstrom": {"O229": 2.032, "F263": 2.06, "O132": 2.07, "O126": 2.08, "O115": 2.181, "O205": 2.313, "O106": 2.66}, "iao_charge": 1.69, "iao_charge_in_the_clean_stack": 1.63}, {"atom": "O225", "bonds_angstrom": {"Si177": 1.586, "Hf46": 1.985}, "bond_angles_degrees": [130.6], "iao_charge": -0.86, "iao_charge_in_the_clean_stack": -0.86}], "distances_across_the_defect_angstrom": {"Zr45–Hf49": 3.84}, "new_bonds_angstrom": {"Zr34–H262": 2.15, "Zr41–O127": 2.46, "Zr45–H262": 1.92, "Zr45–F263": 2.11, "Hf49–F263": 2.06, "Hf50–H262": 1.96}, "broken_bonds_angstrom": {"Zr45–O225": 3.42}, "largest_move_of_a_host_atom_angstrom": {"within 5 Å": 0.71, "beyond": 0.2}, "hirshfeld_spins": {"Zr45": 0.48, "Hf36": 0.2}, "hyperfine_couplings_MHz": [{"atom": "F263", "isotope": "F-19", "isotropic": 7.7, "principal_values": [-15.8, -13.4, 52.1]}, {"atom": "Zr45", "isotope": "Zr-91", "isotropic": -1.5, "principal_values": [-26.4, 7.8, 14.1]}, {"atom": "H262", "isotope": "H-1", "isotropic": -16.3, "principal_values": [-25.7, -16.8, -6.4]}, {"atom": "Hf36", "isotope": "Hf-177", "isotropic": 6.3, "principal_values": [-3.1, -0.4, 22.3]}], "localised_orbitals": [{"eV": 0.41, "spin": "up", "filling": 1.0, "share_on_the_near_atoms": 0.65, "largest_shares": {"H262": 0.25, "O127": 0.12, "O105": 0.08, "O100": 0.05}}, {"eV": 0.44, "spin": "down", "filling": 1.0, "share_on_the_near_atoms": 0.6, "largest_shares": {"H262": 0.23, "O127": 0.11, "O105": 0.07, "O243": 0.07}}, {"eV": 4.04, "spin": "up", "filling": 1.0, "share_on_the_near_atoms": 0.68, "largest_shares": {"Zr45": 0.4, "Hf36": 0.15, "O101": 0.06}}], "included_correction_for_periodic_images_eV": 0.03}, {"charge": "−2", "net_spin_moment_mu_B": 0, "atoms": [{"atom": "H262", "bonds_angstrom": {"Zr45": 1.894, "Hf50": 1.946, "Zr34": 2.054}, "bond_angles_degrees": [104.4, 118.0, 125.1], "iao_charge": -0.2}, {"atom": "F263", "bonds_angstrom": {"Hf49": 2.057, "Zr45": 2.146}, "bond_angles_degrees": [129.9], "iao_charge": -0.49}, {"atom": "Zr45", "bonds_angstrom": {"H262": 1.894, "O100": 2.051, "O101": 2.12, "F263": 2.146, "O117": 2.22, "O134": 2.228, "O127": 2.263}, "iao_charge": 1.16, "iao_charge_in_the_clean_stack": 1.57}, {"atom": "Hf49", "bonds_angstrom": {"O229": 2.05, "F263": 2.057, "O126": 2.063, "O132": 2.072, "O115": 2.129, "O205": 2.369, "O106": 2.708}, "iao_charge": 1.69, "iao_charge_in_the_clean_stack": 1.63}, {"atom": "O225", "bonds_angstrom": {"Si177": 1.586, "Hf46": 1.985}, "bond_angles_degrees": [130.2], "iao_charge": -0.86, "iao_charge_in_the_clean_stack": -0.86}, {"atom": "Hf46", "bonds_angstrom": {"O243": 1.97, "O225": 1.985, "O117": 2.024, "O121": 2.072, "O233": 2.159, "O103": 2.522}, "iao_charge": 1.57, "iao_charge_in_the_clean_stack": 1.56}, {"atom": "O98", "bonds_angstrom": {"Zr31": 2.033, "Hf37": 2.087, "Zr42": 2.269}, "bond_angles_degrees": [104.1, 125.9, 129.9], "iao_charge": -0.79, "iao_charge_in_the_clean_stack": -0.81}], "distances_across_the_defect_angstrom": {"Zr45–Hf49": 3.81}, "new_bonds_angstrom": {"Zr34–H262": 2.05, "Zr41–O127": 2.45, "Zr45–H262": 1.89, "Zr45–F263": 2.15, "Hf49–F263": 2.06, "Hf50–H262": 1.95}, "broken_bonds_angstrom": {"Zr45–O225": 3.48, "Hf46–O98": 2.87}, "largest_move_of_a_host_atom_angstrom": {"within 5 Å": 0.71, "beyond": 0.26}, "localised_orbitals": [{"eV": 0.51, "spin": "both", "filling": 1.0, "share_on_the_near_atoms": 0.59, "largest_shares": {"H262": 0.21, "O127": 0.12, "O105": 0.08, "O199": 0.05}}, {"eV": 4.33, "spin": "both", "filling": 1.0, "share_on_the_near_atoms": 0.66, "largest_shares": {"Zr45": 0.27, "Hf36": 0.17, "Zr34": 0.12, "H262": 0.07}}], "included_correction_for_periodic_images_eV": 0.09}], "hydrogen's_vibrations_in_r²SCAN": {"charge": "+2", "stretches_with_only_that_bond's_atoms_moving_per_cm": [{"bond": "O229–H262", "length_angstrom": 0.97, "with_H": {"harmonic": 3696, "anharmonic_fundamental": 3521}, "with_D": {"harmonic": 2691, "anharmonic_fundamental": 2597}}]}, "higher_forms_with_the_passivant": {"charge +2": {"r²SCAN": [{"eV_higher": 0.33, "net_spin_moment_mu_B": 0, "new_bonds_angstrom": {"Zr45–F263": 2.06, "Hf49–O106": 2.53, "Hf49–O250": 2.57, "Hf49–F263": 2.2, "O225–H262": 0.97}}, {"eV_higher": 0.54, "net_spin_moment_mu_B": 0, "new_bonds_angstrom": {"Zr45–F263": 2.09, "Hf49–O106": 2.4, "Hf49–F263": 2.14, "O250–H262": 1.03}}, {"eV_higher": 0.74, "net_spin_moment_mu_B": 0, "new_bonds_angstrom": {"Zr45–F263": 2.07, "Hf49–O250": 2.49, "Hf49–F263": 2.17, "O82–H262": 0.98}}, {"eV_higher": 1.11, "net_spin_moment_mu_B": 0, "new_bonds_angstrom": {"Zr34–H262": 2.34, "Zr45–F263": 2.09, "Hf49–O250": 2.28, "Hf49–F263": 2.17, "O115–H262": 0.99}}]}, "charge +1": {"r²SCAN": [{"eV_higher": 0.39, "net_spin_moment_mu_B": 1, "new_bonds_angstrom": {"Zr45–F263": 2.07, "Hf49–O250": 2.35, "Hf49–F263": 2.18, "O82–H262": 0.98}}, {"eV_higher": 0.6, "net_spin_moment_mu_B": 1, "new_bonds_angstrom": {"Zr45–F263": 2.08, "Hf49–F263": 2.17, "O82–H262": 1.01}}]}, "charge 0": {"r²SCAN": [{"eV_higher": 0.21, "net_spin_moment_mu_B": 0, "new_bonds_angstrom": {"Zr45–H262": 1.9, "Zr45–F263": 2.14, "Hf49–H262": 1.91, "Hf49–F263": 2.16, "Hf50–F263": 2.73}}, {"eV_higher": 0.37, "net_spin_moment_mu_B": 0, "new_bonds_angstrom": {"Zr34–H262": 2.29, "Zr41–O127": 2.65, "Zr45–H262": 1.97, "Zr45–F263": 2.09, "Hf49–O106": 2.55, "Hf49–F263": 2.07, "Hf50–H262": 1.95}}, {"eV_higher": 2.07, "net_spin_moment_mu_B": 2, "new_bonds_angstrom": {"Zr45–F263": 2.13, "Hf49–O106": 2.47, "Hf49–F263": 2.12, "O250–H262": 1.02}, "broken_bonds_angstrom": {"Hf46–O98": 2.83}}, {"eV_higher": 2.31, "net_spin_moment_mu_B": 0, "new_bonds_angstrom": {"Zr34–H262": 2.43, "Hf40–O55": 2.37, "Zr45–F263": 2.09, "Hf49–O250": 2.28, "Hf49–F263": 2.18, "O115–H262": 0.99}, "broken_bonds_angstrom": {"Zr34–O115": 3.06}}]}, "charge −1": {"r²SCAN": [{"eV_higher": 0.23, "net_spin_moment_mu_B": 1, "new_bonds_angstrom": {"Zr24–O82": 2.56, "Zr34–H262": 2.03, "Hf40–O55": 2.44, "Hf40–H262": 1.96, "Zr45–F263": 2.08, "Hf49–O250": 2.41, "Hf49–F263": 2.18}, "broken_bonds_angstrom": {"Hf40–O63": 2.86, "Hf46–O103": 2.96}}, {"eV_higher": 2.13, "net_spin_moment_mu_B": 1, "new_bonds_angstrom": {"Hf40–O55": 2.34, "Zr45–F263": 2.1, "Hf49–O250": 2.3, "Hf49–F263": 2.18, "O115–H262": 0.99}, "broken_bonds_angstrom": {"Zr34–O115": 3.15}}]}}, "run_times": ["r²SCAN relaxation in our DFT code, 10 runs (260 to 261 atoms): 148 to 1,005 s each on 16 vCPUs (AMD EPYC, Intel Xeon, Intel Xeon 6975P-C).", "search of the defect's forms with the learned potential PET-MAD, 4 runs (260 to 262 atoms): 165 to 413 s each on 16 vCPUs (AMD EPYC, Intel Xeon).", "r²SCAN single point with a search for lower states in our DFT code, 4 runs (260 to 261 atoms): 239 to 902 s each on 16 vCPUs (AMD EPYC, AMD EPYC 9R45, Intel Xeon 6975P-C).", "r²SCAN rough single points on the proposed forms in our DFT code, 5 runs (260 to 262 atoms): 70 to 321 s each on 16 vCPUs (AMD EPYC, AMD EPYC 9R45, Intel Xeon).", "relaxations with a learned potential, and not DFT, 15 runs (260 to 262 atoms): 5 to 15 s each on one shared H100.", "HSE06 relaxation in our DFT code, 3 runs (260 to 261 atoms): 552 to 1,174 s each on 16 vCPUs (AMD EPYC, AMD EPYC 9R45, Intel Xeon).", "HSE06 single point with a search for lower states in our DFT code (261 atoms): 51 s on one H200.", "HSE06 relaxation in our DFT code (260 atoms): 2,498 s on 32 vCPUs (Intel Xeon).", "HSE06 single point with a search for lower states in our DFT code, 3 runs (260 atoms): 995 to 3,060 s each on 32 vCPUs (AMD EPYC, Intel Xeon).", "HISS single point with a search for lower states in our DFT code, 3 runs (260 atoms): 1,537 to 2,808 s each on 32 vCPUs (Intel Xeon).", "HISS single point with a search for lower states in our DFT code, 6 runs (261 to 262 atoms): 72 to 119 s each on one H100.", "TASK single point with a search for lower states in our DFT code, 4 runs (260 to 261 atoms): 261 to 1,746 s each on 16 vCPUs (AMD EPYC, AMD EPYC 9755, Intel Xeon).", "r²SCAN relaxation in our DFT code, 31 runs (261 to 262 atoms): 14 to 51 s each on one H100.", "r²SCAN single point with a search for lower states in our DFT code, 6 runs (262 atoms): 17 to 36 s each on one H100.", "HSE06 relaxation in our DFT code, 5 runs (262 atoms): 18 to 56 s each on one H100.", "HSE06 single point with a search for lower states in our DFT code, 5 runs (262 atoms): 54 to 66 s each on one H100.", "TASK single point with a search for lower states in our DFT code, 5 runs (262 atoms): 17 to 32 s each on one H100.", "r²SCAN displacements of hydrogen in our DFT code (262 atoms): 589 s on 16 vCPUs (Intel Xeon 6975P-C)."]}